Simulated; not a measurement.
{"formula": "Tl2CN2", "space_group": "P-1", "property": "electric field gradients and quadrupole couplings", "method": {"name": "r²SCAN+rVV10", "program": "dft", "known_error": "In our tests on 74 crystals, 83 quadrupole couplings of various elements lay typically 10% from the measured ones, and within 25% four times in five, though small ones can be far off."}, "notes": ["The gradients are for atoms at rest. Vzz is the tensor's principal value of largest size. A coupling is the size of eQVzz/h, for the isotope's tabulated quadrupole moment Q (Stone, IAEA, INDC(NDS)-0833, 2021). A site's number counts its element's sites in the structure's order.", "Spin–orbit coupling is left out, which can move the gradients at and beside Tl. In our tests it moved some heavy elements' by next to nothing, and Bi's in Bi₂Se₃ by over half.", "We haven't compared a gradient at Tl1, Tl2 and Tl3 with measurement, so the known error doesn't cover it.", "The remaining notes are on the crystal's structure and ground state.", "The gap in r²SCAN+rVV10 is typically 20 to 30% too narrow, by our tests."], "values": {"sites": {"Tl1": {"Vzz_1e21_V_per_m2": -18.5, "asymmetry": 0.56}, "Tl2": {"Vzz_1e21_V_per_m2": -14.1, "asymmetry": 0.78}, "Tl3": {"Vzz_1e21_V_per_m2": -15.9, "asymmetry": 0.06}, "C1": {"Vzz_1e21_V_per_m2": -3.83, "asymmetry": 0.1}, "C2": {"Vzz_1e21_V_per_m2": -3.78, "asymmetry": 0.05}, "N1": {"Vzz_1e21_V_per_m2": -0.67, "asymmetry": 0.43, "Vzz_axis": "at 89° to its shortest bond (to C)", "isotope": "14N", "quadrupole_coupling_size_MHz": 0.332, "highest_NQR_line_MHz": 0.285}, "N2": {"Vzz_1e21_V_per_m2": -0.78, "asymmetry": 0.74, "Vzz_axis": "at 79° to its shortest bond (to C)", "isotope": "14N", "quadrupole_coupling_size_MHz": 0.385, "highest_NQR_line_MHz": 0.361}, "N3": {"Vzz_1e21_V_per_m2": 0.81, "asymmetry": 0.51, "Vzz_axis": "at 21° to its shortest bond (to C)", "isotope": "14N", "quadrupole_coupling_size_MHz": 0.399, "highest_NQR_line_MHz": 0.35}}}, "structure": {"cell": {"a": 5.347, "b": 6.521, "c": 9.578, "alpha": 98.48, "beta": 98.69, "gamma": 113.68}, "sites": [["Tl", "2i", 0.0819, 0.9394, 0.3201], ["Tl", "2i", 0.3179, 0.6794, 0.9528], ["Tl", "2i", 0.3837, 0.5676, 0.3148], ["C", "1a", 0, 0, 0], ["C", "2i", 0.2683, 0.7361, 0.6399], ["N", "2i", 0.0992, 0.761, 0.7062], ["N", "2i", 0.2156, 0.0085, 0.0734], ["N", "2i", 0.448, 0.7116, 0.5815]], "relaxed_in": "r²SCAN+rVV10", "starting_structure": "a calculated one from the Materials Project"}, "ground_state": {"method": "r²SCAN+rVV10", "program": "dft", "energy_above_hull_meV_per_atom": 83, "magnetic_order": "none"}, "notes_on_the_results": {"notes": ["By Löwdin's projections, N1's p orbital along the axis of Vzz holds 1.38 electrons, and the two across it 1.33 each on average; N2's p orbital along the axis of Vzz holds 1.37 electrons, and the two across it 1.33 each on average; N3's p orbital along the axis of Vzz holds 1.32 electrons, and the two across it 1.37 each on average. These counts move charge from anions to cations, so they compare only between sites with like neighbours, and to about 0.03 electron. In our tests an imbalance of under 0.2 electron followed the gradient poorly."]}, "run_times": {"this_property": ["r²SCAN+rVV10 single point with electric field gradients (15 atoms, 160 k-points): 14 s on 16 vCPUs (AMD EPYC).", "r²SCAN+rVV10 single point (15 atoms, 160 k-points): 24 s on 16 vCPUs (AMD EPYC).", "Together these used 10 vCPU-minutes."]}}